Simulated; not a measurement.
{"formula": "Li4ScSbO6", "space_group": "C2", "property": "relaxed structure and formation energy", "method": {"name": "r²SCAN", "program": "dft", "known_error": "On oxides and halides in our tests, it missed measured formation enthalpies by 0.07 eV per atom and volumes by 1% on average. Its competing phases and elements may have used any of our builds. Put on one zero, their energies agreed within 0.13 meV per atom in nine of ten, but about one magnetic run in fifty ended in another state."}, "notes": ["A learned potential took the relaxation's first steps, and DFT finished it. No distortion of lower symmetry was looked for, except any that an order of spins or orbitals brings, so the crystal may be unstable against one.", "The values with spin–orbit coupling rest on a further run, with no atom moved. All the others leave it out.", "The hull is built from a list of measured and predicted phases of these elements, in the same method. Most of those were relaxed by a learned potential and then loosely by DFT, which in a few left the potential's cell as it was.", "In our tests the cohesive energies of 22 transition metals missed by 0.4 eV per atom on average, and a compound carries its elements' errors in proportion.", "A label such as Li1 counts that element's sites, in the structure's order.", "The formation energy is relative to bcc Li, hcp Sc (ferromagnetic in r²SCAN, unlike the real metal; the moments lower that metal by about 40 meV per Sc atom), rhombohedral Sb and O₂ molecules.", "Our list of phases has no other structure of this formula, so none was compared.", "The gap in r²SCAN is typically 20 to 30% too narrow, by our tests."], "structure": {"cell": {"a": 5.264, "b": 9.088, "c": 5.191, "beta": 110.01}, "sites": [["Li", "2a", 0, 0, 0], ["Li", "2a", 0, 0.3165, 0], ["Li", "2a", 0, 0.6467, 0], ["Li", "2b", 0, 0.1562, 0.5], ["Sc", "2b", 0, 0.8233, 0.5], ["Sb", "2b", 0, 0.4889, 0.5], ["O", "4c", 0.2255, 0.6484, 0.7364], ["O", "4c", 0.2349, 0.4849, 0.2705], ["O", "4c", 0.2422, 0.3361, 0.7334]], "relaxed_in": "r²SCAN", "before_relaxation": {"source": "a calculated one from the Open Quantum Materials Database", "space_group": "C2", "cell": {"a": 5.263, "b": 9.083, "c": 5.178, "beta": 110.18}, "sites": [["Li", "2a", 0, 0, 0], ["Li", "2a", 0, 0.3174, 0], ["Li", "2a", 0, 0.6528, 0], ["Li", "2b", 0, 0.157, 0.5], ["Sc", "2b", 0, 0.8244, 0.5], ["Sb", "2b", 0, 0.4899, 0.5], ["O", "4c", 0.2294, 0.6502, 0.7392], ["O", "4c", 0.2357, 0.4865, 0.2675], ["O", "4c", 0.244, 0.3355, 0.7373]]}}, "values": {"formation_energy_eV_per_atom": -2.423, "energy_above_hull_meV_per_atom": 8, "cohesive_energy_eV_per_atom": 4.92, "band_gap_eV": 4.49, "gap_is_direct": false, "least_direct_gap_eV": 4.65, "density_g_per_cm3": 4.13, "volume_Å3_per_atom": 9.72, "magnetic_order": "none", "formation_energy_with_spin_orbit_eV_per_atom": -2.419, "band_gap_with_spin_orbit_eV": 4.5, "least_direct_gap_with_spin_orbit_eV": 4.65, "dimensions_of_bonding": 3, "is_polar": true, "nearest_neighbours_Å": {"Sb–O": 1.99, "Sc–O": 2.09, "Li–O": 2.1}, "neighbours": {"Li1, Li2, Li3 and Li4": "6 O at 2.10 to 2.33 Å [LiO₆ octahedron, uneven bonds, angles 82 to 100°]", "Sc": "6 O (2 at 2.09 and 4 at 2.11 Å) [ScO₆ octahedron, angles 82 to 94°]", "Sb": "6 O (4 at 1.99 and 2 at 2.00 Å) [SbO₆ octahedron]", "O1, O2 and O3": "1 Sb at 1.99 to 2.00 Å, 4 Li at 2.10 to 2.33 Å and 1 Sc at 2.09 to 2.11 Å"}, "shortest_distances_of_other_pairs_Å": {"Li–Li": 2.88, "Li–Sb": 2.97, "Li–Sc": 3.0, "Sc–Sb": 3.03}, "lowest_mixture_of_other_formulas": [{"formula": "Li3SbO4", "space_group": "P2/c", "share_of_atoms": 0.667, "formation_energy_eV_per_atom": -2.022, "structure_is_from": "the Materials Project"}, {"formula": "LiScO2", "space_group": "I4_1/amd", "share_of_atoms": 0.333, "formation_energy_eV_per_atom": -3.247, "structure_is_from": "the Materials Project"}], "energy_above_that_mixture_meV_per_atom": 8}, "notes_on_the_results": {"notes": ["Through their 6 O, Li1 to Li3 each share edges with 8 Li, 2 Sc and 2 Sb, and corners with 2 Li (Li–O–Li 172 to 174°), 2 Sc and 2 Sb. Through its 6 O, Li4 shares edges with 6 Li, 3 Sc and 3 Sb, and corners with 6 Li (Li–O–Li 172 to 174°). Through its 6 O, Sc shares edges with 9 Li and 3 Sb, and corners with 6 Li. Through its 6 O, Sb shares edges with 9 Li and 3 Sc, and corners with 6 Li.", "The relaxed crystal is itself among the listed phases, one from OQMD.", "No moments survive from a start with parallel spins.", "The band gap is indirect, from the zone-boundary point k = (0, 1, 0) to Γ. The least direct gap lies at Γ. Here k is in the reciprocal axes of the conventional cell."]}, "run_times": {"relaxation_and_ground_state": ["The learned potential PET-MAD, first guess at the structure, which DFT may not use (12 atoms): 16 s on 4 vCPUs (AMD EPYC).", "r²SCAN single point, 3 runs (12 atoms): from 9 s (60 k-points) to 26 s (7×7×7 k-mesh) on 4 vCPUs (Intel Xeon), summing to 57 s.", "r²SCAN relaxation (12 atoms, 100 k-points, 5 steps): 20 s on 4 vCPUs (Intel Xeon).", "r²SCAN single point with band energies (12 atoms, 100 k-points, bands at 151 k-points): 12 s on 16 vCPUs (Intel Xeon).", "r²SCAN single point with band energies (12 atoms, 100 k-points, bands at 10 k-points): 10 s on 4 vCPUs (Intel Xeon).", "r²SCAN+SOC single point with band energies (12 atoms, 60 k-points, bands at 12 k-points): 5 s on 16 vCPUs (AMD EPYC).", "Together these used 11 vCPU-minutes."]}}